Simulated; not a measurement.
{"formula": "Au8In3Ga2", "space_group": "C2/m", "property": "orbital make-up of the electronic states", "method": {"name": "r²SCAN, with Löwdin's projections of the states", "program": "our DFT code", "known_error": "In our tests on 61 crystals, our DFT code and VASP agreed within 0.05 eV on a centre and 1 point on a share nine times in ten, but another choice of orbitals often changes a share by 10 to 60% of itself, and typically moves a centre by 0.1 eV, or by 0.3 for an early metal's d and 0.7 for a metal's p."}, "notes": ["Our DFT code projects the states on free atoms' orbitals, made orthogonal by Löwdin's method, and our own script averages over energy, so counts and shares are approximate.", "A shell's centre is the mean energy of the middle 80% of its filled states, over all its element's atoms, and its marks are the means around their 10% and 90% points. Its count includes its share of the bonds, so a formally empty shell has one too.", "Energies are from the Fermi level, and states are counted down to −12 eV, or −17 for In 5s, In 5p, Ga 4s and Ga 4p. A shell may have gaps between its marks, so its centre is a mean and needn't be a level. Weight in a distant band can pull a mark far out, and the centre too.", "Densities of states are of both spins, and are converged to about 5%, except beside narrow peaks and in dips. Those at the Fermi level are averaged over about 0.1 eV, so beside a steep edge they take in its tail.", "The rest of the states lies in shells that aren't named, such as most elements' outer s, or in no orbital, as between the atoms. Most metals' empty p shells aren't projected on, so their neighbours' counts and shares take in part of that weight.", "These states are calculated without spin–orbit coupling, which would split Au 5d and In 5p."], "values": {"filled_shells": {"Au 5d": {"electrons_per_atom": 9.6, "centre_eV": -4.7, "lower_mark_eV": -6.2, "upper_mark_eV": -3.2}, "In 5s": {"electrons_per_atom": 1.3, "centre_eV": -5.39, "lower_mark_eV": -8.5, "upper_mark_eV": -0.9}, "In 5p": {"electrons_per_atom": 2.0, "centre_eV": -3.87, "lower_mark_eV": -7.7, "upper_mark_eV": -0.6}, "Ga 4s": {"electrons_per_atom": 1.4, "centre_eV": -6.65, "lower_mark_eV": -9.5, "upper_mark_eV": -1.0}, "Ga 4p": {"electrons_per_atom": 2.3, "centre_eV": -4.01, "lower_mark_eV": -7.4, "upper_mark_eV": -0.6}}, "states_at_the_fermi_level_per_eV_per_atom": 0.3, "mean_states_per_eV_per_atom_in_ranges_from_the_fermi_level": {"−1.5 to 0 eV": 0.34, "−0.3 to 0 eV": 0.31, "0 to 0.3 eV": 0.29, "0 to 1.5 eV": 0.3}, "shares_at_the_fermi_level_percent": {"In 5p": 25, "Ga 4p": 18, "Au 5d": 17, "In 5s": 11, "Ga 4s": 6, "the rest": 23}, "states_at_the_fermi_level_per_eV_per_atom_of_its_element": {"Au 5d": 0.084, "In 5s": 0.14, "In 5p": 0.32, "Ga 4s": 0.12, "Ga 4p": 0.35}}, "structure": {"cell": {"a": 10.74, "b": 8.766, "c": 5.624, "beta": 101.24}, "sites": [["Au", "4i", 0.1906, 0, 0.5791], ["Au", "4i", 0.464, 0, 0.7318], ["Au", "8j", 0.1809, 0.2291, 0.1908], ["In", "2a", 0, 0, 0], ["In", "4h", 0, 0.2241, 0.5], ["Ga", "4i", 0.3024, 0, 0.0537]], "relaxed_in": "r²SCAN", "starting_structure": "a calculated one from the Alexandria database"}, "ground_state": {"method": "r²SCAN", "program": "our DFT code", "energy_above_hull_meV_per_atom": 54, "magnetic_order": "none"}, "notes_on_the_results": {"notes": ["Within 1.5 eV of the Fermi level the density of states, per eV and atom and averaged over about 0.1 eV, is highest (0.38) at −0.70 eV. Within 1.5 eV of the Fermi level it is lowest (0.27) at +0.25 eV."]}, "run_times": {"this_property": ["Our DFT code, r²SCAN single point with density of states (13 atoms, 252 k-points, 1,200-point k-mesh for the density of states): 2.4 min on 16 vCPUs (Intel Xeon)."]}}